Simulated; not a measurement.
{"step": "SiHI3* → SiI3* + H*", "face": "CoSi₂(111)", "about": "Part of a network of reactions for the thermal atomic layer deposition of CoSi2 on itself. The slab was cut from the crystal at rev-vdW-DF2's lattice (a = 5.349 Å), and is 10.7 Å thick, with its lowest 50% of atoms held and Si outermost. In rev-vdW-DF2 it had the lowest surface energy of 18 endings of 9 low-index faces that aren't polar, each in its smallest cell, at chemical potentials midway between those of the film's equilibria with its two neighbouring solids. In rev-vdW-DF2's tests of this slab with Cl, CO and an adatom, a finer k-mesh than the energies' moved an energy of adsorption by up to 0.02 eV (1.6%), a wider cell (where the site was the same) by 0.01 eV (1.2%), and more held layers by 0.09 eV (7.5%), where the percentages are of those energies' mean size.", "method": "Plane-wave PAW DFT in our DFT code. rev-vdW-DF2 made the structures and vibrations, from starts that learned potentials proposed, and r²SCAN+rVV10, optB88-vdW and RPBE are single points on those structures. optB88-vdW is close kin to rev-vdW-DF2, so their agreement shows little, and RPBE has no dispersion, so it binds large fragments too weakly. A star marks what is adsorbed. Each fragment is alone in its cell on a clean face, where a film that grows is crowded and rough. Energies are electronic, with no zero-point energy unless they say so. The slab is Co36Si72, with its lowest 54 atoms held, in a cell of 1.12 nm² by 30 Å, with a dipole correction. Its k-mesh is 2×2 shifted for structures and 3×3 shifted for energies, which are extrapolated from a Gaussian smearing of 0.2 eV. Each energy had a search for lower electronic states. rev-vdW-DF2's also tested for a magnet, and the other methods have spin only where it found one. Wavenumbers are with the slab held still, so by the reduced mass the stretch of a bond to one of its atoms is too low, by up to about half where that atom is much the lighter. Reactants and products are each at their lowest found, and apart, from runs that aren't among those timed here. For a metal complex that any cycle doses, a whole silane, H2, O2, O3 and N2O, that is only among the forms in which it lands from the gas. Free molecules and solids were relaxed in rev-vdW-DF2 too, in cells and meshes of their own, and each method has one cutoff for them and the slab. Atoms count as bonded within 1.22 times the sum of their covalent radii plus 0.1 Å, and hollows of different stacking aren't told apart.", "search": "The learned potential PET-MAD began 36 scans and 80 guesses with the bonds half made, and refined the lowest, which it also tried at 24 other places. Another learned potential climbed from 32 copies of the lowest tops. DFT tried 3 of the lowest paths, and a lower one may exist. Moves between sites and conformers are taken to be faster than the step. One calculator jumped between all these structures, which is the likely cause of any warning on its trajectory's energy.", "known_errors": ["Against 15 barriers of small molecules on Ru, Rh, Ir and NiAl, derived from measurements (three are those of functionals that match molecular beams, one of them RPBE), the mean absolute error was 0.41 eV (46% of the mean size) in rev-vdW-DF2, 0.50 (55%) in r²SCAN+rVV10, 0.35 (39%) in optB88-vdW and 0.16 (18%) in RPBE. On average rev-vdW-DF2 put the 7 from the gas 0.56 eV (77%) too low, the 5 splittings on the surface 0.29 eV (31%) too low and the 3 recombinations 0.28 eV (22%) too high. In rev-vdW-DF2, 29 differences between them of over 0.2 eV (0.87 on average) were 58% off, and 86% had the right sign. So rev-vdW-DF2 missed our pass mark (0.2 eV and 25%, with differences under 50% off and 85% right in sign). RPBE met it. Trends between faces are barely tested. No measured case had a halogen, a precursor or a large ligand, or was on Mo or a silicide.", "A random 162 steps were searched again on PET-MAD alone, about three times as hard and from another seed. In rev-vdW-DF2 its top was over 0.1 eV lower (about 14% of a typical barrier) in 24, and that much higher in 11. Only 10 of the lower ones were converged saddles that lead to the products, and those were at most 0.5 eV lower.", "As a test of the program alone, VASP made r²SCAN+rVV10 single points on the same structures for 1099 steps of smaller fragments without spin. Its barriers differed from our DFT code's by a mean 0.004 eV (0.6% of their mean size), and by at most 0.03."], "outcome": "The top is a saddle that was converged on DFT's forces, with a negative curvature along its mode. DFT relaxations from its two sides gave the structures before and after it. Those could stop at 0.05 eV/Å, so either may be a shelf and no true minimum. The saddle's mode hardly changes the reacting Si–H distance, so it's mainly another motion, such as a turn, a slide or an approach to the slab.", "top_above_the_reactants_eV": {"rev-vdW-DF2": 0.29, "r²SCAN+rVV10": 0.16, "optB88-vdW": 0.39, "RPBE": 0.44, "range": "0.28 eV, 88% of their mean size (0.23 eV without RPBE)"}, "top_above_the_free_molecule_eV": {"rev-vdW-DF2": -0.38, "r²SCAN+rVV10": -0.5, "optB88-vdW": -0.41, "RPBE": 0.75, "range": "1.25 eV, 245% of their mean size (0.12 eV without RPBE)", "signs": "differ, but only by RPBE's"}, "reaction_energy_eV": {"rev-vdW-DF2": -1.19, "r²SCAN+rVV10": -1.43, "optB88-vdW": -0.97, "RPBE": -0.94, "range": "0.49 eV, 43% of their mean size (0.46 eV without RPBE)", "signs": "agree"}, "rates": {"about": "By transition-state theory, at kT/h over the highest in free energy of the top and the two sides, with no tunnelling, diffusion or count of equivalent paths. Where two fragments meet, a constant is per site, and is to be multiplied by both coverages. The adsorbate's atoms vibrate harmonically on a rigid slab, with imaginary modes and those under 50 cm⁻¹ raised to that, which understates the entropy of what is loosely bound.", "°C": [200, 300, 400], "forward": {"rev-vdW-DF2_zero_point_change_to_the_top_eV": -0.07, "rev-vdW-DF2_prefactor_over_the_top_at_300_°C_per_s": "5.0e+12", "log10_rate_constant_per_s": {"rev-vdW-DF2": [10.4, 10.8, 11.1], "r²SCAN+rVV10": [11.7, 11.9, 12.0], "optB88-vdW": [9.3, 9.9, 10.4], "RPBE": [8.8, 9.5, 10.0], "range": [2.9, 2.4, 2.0], "range_without_RPBE": [2.4, 2.0, 1.6]}}, "backward": {"rev-vdW-DF2_zero_point_change_to_the_top_eV": -0.03, "rev-vdW-DF2_prefactor_over_the_top_at_300_°C_per_s": "6.6e+12", "log10_rate_constant_per_s": {"rev-vdW-DF2": [-2.7, 0.1, 2.0], "r²SCAN+rVV10": [-3.9, -1.0, 1.1], "optB88-vdW": [-1.3, 1.2, 2.9], "RPBE": [-1.5, 1.0, 2.8], "range": [2.6, 2.2, 1.8], "range_without_RPBE": [2.6, 2.2, 1.8]}}, "from_the_gas": {"about": "Of an ideal gas that is trapped at every collision, and then either leaves or takes this step, on 15 sites a nm².", "collisions_per_site_and_s_at_10_Pa": [4000.0, 3600.0, 3300.0], "log10_chance_per_collision": {"rev-vdW-DF2": [-0.7, -1.2, -1.6], "r²SCAN+rVV10": [-0.1, -0.3, -0.7], "optB88-vdW": [-0.4, -0.9, -1.3], "RPBE": [-12.6, -11.1, -10.0], "range": [12.5, 10.8, 9.3], "range_without_RPBE": [0.6, 0.9, 0.9]}}}, "in_rev-vdW-DF2": {"apart": {"SiHI3*": "no bond to the slab", "H*": "H to 1 Co and 1 Si", "SiI3*": "I to 1 Si (×3); Si to 1 Co and 3 Si"}, "along_the_path": {"before": {"eV_against_the_top_on_the_structures_mesh": -0.06, "parting_Si2–H3_Å": 1.57, "bonded": "H to 1 Co"}, "top": {"eV_against_the_top_on_the_structures_mesh": 0.0, "parting_Si2–H3_Å": 1.62, "bonded": "H to 1 Co"}, "after": {"eV_against_the_top_on_the_structures_mesh": -0.79, "parting_Si2–H3_Å": 2.06, "bonded": "Si to 1 Co and 2 Si; H to 1 Co and 1 Si; I to 1 Si"}}, "at_the_top": {"bonds_to_the_slab_Å": {"H3–Co(s)": [1.66]}, "own_bonds_Å": {"I1–Si2": 2.46, "Si2–H3": 1.62, "Si2–I4": 2.46, "Si2–I5": 2.46}, "bader_charge_e": -0.07, "bader_charges_e": {"I1": -0.4, "Si2": 1.63, "H3": -0.5, "I4": -0.39, "I5": -0.4}, "work_function_eV": {"clean": 5.15, "with_it": 4.84}, "d_band_centre_of_the_bonded_atoms_when_clean_eV": -1.26, "largest_move_of_a_slab_atom_Å": 0.22, "wavenumbers_cm-1": "133i 6 17 20 35 46 55 71 74 162 370 374 400 633 1518", "structure_Å": "I1 0.00 0.00 3.53; Si2 -1.91 -1.28 2.65; H3 -1.92 -0.73 1.12; I4 -1.68 -3.65 3.25; I5 -4.05 -0.40 3.49; Co(s) -1.89 -1.24 -0.46"}}, "notes": ["SiHI3* is taken as it lands from the gas, with no full bond from its Si to the slab. A form with one may be much lower, and may be the one in which it lands on another face.", "In RPBE the reactant lies above the free molecule at this structure, so that method's rates here mean little."], "run_times": ["a search for a fragment's poses with the learned potential PET-MAD (113 atoms): 763 s on 16 vCPUs (AMD EPYC).", "a search for a step's saddles with the learned potential PET-MAD (113 atoms): 4,473 s on 16 vCPUs (Intel Xeon).", "rev-vdW-DF2 search for a saddle and its ends in our DFT code, with the learned potential PET-MAD choosing the steps, 2 runs (113 atoms): 722 to 1,003 s each on 16 vCPUs (AMD EPYC).", "rev-vdW-DF2 relaxation of a slab in our DFT code (108 atoms): 32 s on 16 vCPUs (AMD EPYC).", "rev-vdW-DF2 single point on a slab in our DFT code, with a search for lower electronic states, 3 runs (108 to 113 atoms): 27 to 422 s each on 16 vCPUs (AMD EPYC).", "r²SCAN+rVV10 single point on a slab in our DFT code, with a search for lower electronic states, 2 runs (108 to 113 atoms): 159 to 165 s each on 16 vCPUs (AMD EPYC).", "optB88-vdW single point on a slab in our DFT code, with a search for lower electronic states, 2 runs (108 to 113 atoms): 43 to 51 s each on 16 vCPUs (AMD EPYC).", "RPBE single point on a slab in our DFT code, with a search for lower electronic states, 2 runs (108 to 113 atoms): 38 to 55 s each on 16 vCPUs (AMD EPYC).", "searches for saddles and their ends with a learned potential, and not DFT (113 atoms): 21 s on one shared H100.", "rev-vdW-DF2 force constants of an adsorbate by finite differences in our DFT code (113 atoms): 458 s on 16 vCPUs (AMD EPYC)."]}